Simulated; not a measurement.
{"formula": "Zr4Ru3Pd", "space_group": "Pmmm", "property": "orbital make-up of the electronic states", "method": {"name": "r²SCAN, with Löwdin's projections of the states", "program": "our DFT code", "known_error": "In our tests on 61 crystals, our DFT code and VASP agreed within 0.05 eV on a centre and 1 point on a share nine times in ten, but another choice of orbitals often changes a share by 10 to 60% of itself, and typically moves a centre by 0.1 eV, or by 0.3 for an early metal's d and 0.7 for a metal's p."}, "notes": ["Our DFT code projects the states on free atoms' orbitals, made orthogonal by Löwdin's method, and our own script averages over energy, so counts and shares are approximate.", "A shell's centre is the mean energy of the middle 80% of its filled states, over all its element's atoms, and its marks are the means around their 10% and 90% points. Its count includes its share of the bonds, so a formally empty shell has one too.", "Energies are from the Fermi level, and states are counted down to −12 eV, or −17 for Zr 4d. A shell may have gaps between its marks, so its centre is a mean and needn't be a level. Weight in a distant band can pull a mark far out, and the centre too.", "Densities of states are of both spins, and are converged to about 5%, except beside narrow peaks and in dips. Those at the Fermi level are averaged over about 0.1 eV, so beside a steep edge they take in its tail.", "The rest of the states lies in shells that aren't named, such as most elements' outer s, or in no orbital, as between the atoms. Most metals' empty p shells aren't projected on, so their neighbours' counts and shares take in part of that weight."], "values": {"filled_shells": {"Zr 4d": {"electrons_per_atom": 2.9, "centre_eV": -2.87, "lower_mark_eV": -4.6, "upper_mark_eV": -0.6}, "Ru 4d": {"electrons_per_atom": 7.4, "centre_eV": -2.76, "lower_mark_eV": -4.2, "upper_mark_eV": -1.5}, "Pd 4d": {"electrons_per_atom": 9.2, "centre_eV": -4.04, "lower_mark_eV": -4.9, "upper_mark_eV": -2.3}}, "states_at_the_fermi_level_per_eV_per_atom": 0.63, "mean_states_per_eV_per_atom_in_ranges_from_the_fermi_level": {"−1.5 to 0 eV": 0.48, "−0.3 to 0 eV": 0.63, "0 to 0.3 eV": 0.64, "0 to 1.5 eV": 1.04}, "shares_at_the_fermi_level_percent": {"Zr 4d": 52, "Ru 4d": 22, "Pd 4d": 11, "the rest": 15}, "states_at_the_fermi_level_per_eV_per_atom_of_its_element": {"Zr 4d": 0.66, "Ru 4d": 0.37, "Pd 4d": 0.56}}, "structure": {"cell": {"a": 3.255, "b": 4.665, "c": 9.281}, "sites": [["Zr", "1a", 0, 0, 0], ["Zr", "1c", 0, 0, 0.5], ["Zr", "2r", 0, 0.5, 0.2442], ["Ru", "1f", 0.5, 0.5, 0], ["Ru", "2s", 0.5, 0, 0.2486], ["Pd", "1h", 0.5, 0.5, 0.5]], "relaxed_in": "r²SCAN", "starting_structure": "a calculated one from the Alexandria database"}, "ground_state": {"method": "r²SCAN", "program": "our DFT code", "energy_above_hull_meV_per_atom": 49, "magnetic_order": "none"}, "notes_on_the_results": {"notes": ["Within 1.5 eV of the Fermi level the density of states, per eV and atom and averaged over about 0.1 eV, is highest (1.52) at +1.35 eV. Within 1.5 eV of the Fermi level it is lowest (0.30) at −0.65 eV."]}, "run_times": {"this_property": ["Our DFT code, r²SCAN single point with density of states (8 atoms, 352 k-points, 1,960-point k-mesh for the density of states): 21 s on 16 vCPUs (AMD EPYC)."]}}